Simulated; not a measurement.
{"formula": "Cs2PrSmS4", "space_group": "P2/m", "property": "refractive index and optical absorption", "method": {"name": "r²SCAN+rVV10 by independent particles, moved to HSE06's gap, without excitons, local fields, phonons or spin–orbit coupling", "program": "our DFT code", "known_error": "We have no test with 4f electrons held in the core, and in our tests on 54 other crystals with direct gaps over 1.2 eV, it missed the refractive index measured below the gap by 3% on average."}, "notes": ["The 4f electrons of Pr and Sm are held in the core, so every transition from or to them is missing, and the real crystal can absorb light below these onsets.", "The onsets share the error of HSE06's gap. In our tests on six semiconductors with 4f electrons in the core, HSE06's gap was narrower than the measured one, mostly an edge of absorption, by 0.35 eV on average and by up to 0.6.", "The remaining notes are on the crystal's structure and ground state.", "Pr and Sm are calculated as trivalent, with their 4f electrons held in the core, so those moments and levels are left out. Their PAW files are pslibrary's, regenerated with an added f projector that was set by agreement with VASP.", "Sm's empty 4f level may really lie below the conduction band, and narrow the gap.", "The gap in r²SCAN+rVV10 is usually too narrow, unless a real 4f level lies inside it."], "structure": {"cell": {"a": 7.265, "b": 4.194, "c": 8.412, "beta": 106.72}, "sites": [["Cs", "1a", 0, 0, 0], ["Cs", "1e", 0.5, 0.5, 0], ["Pr", "1f", 0, 0.5, 0.5], ["Sm", "1g", 0.5, 0, 0.5], ["S", "2m", 0.2347, 0, 0.6891], ["S", "2n", 0.2758, 0.5, 0.3128]], "relaxed_in": "r²SCAN+rVV10", "starting_structure": "a calculated one from the Alexandria database"}, "values": {"refractive_index_at_long_wavelengths": 2.18, "electronic_permittivity": 4.76, "refractive_index_at_589_nm": 2.29, "refractive_index_at_589_nm_by_polarisation": {"perpendicular to the ab plane": 2.23, "along b": 2.32, "along a": 2.33}, "birefringence_at_long_wavelengths": 0.077, "birefringence_at_589_nm": 0.098, "abbe_number": 13, "onset_of_direct_absorption_at_1_per_μm_eV": 3.36, "onset_above_band_gap_eV": 0.38, "onset_of_direct_absorption_at_10_per_μm_eV": 3.55, "direct_absorption_at_589_nm_per_μm": 0, "efficiency_of_an_ideal_solar_cell_0.5_μm_thick_by_direct_absorption_percent": 1.8}, "ground_state": {"method": "r²SCAN+rVV10", "program": "our DFT code", "energy_above_hull_meV_per_atom": 5, "magnetic_order_without_4f_moments": "none"}, "notes_on_the_results": {"notes": ["Every transition is moved up by 0.60 eV, which makes the least direct gap 2.99 eV, as in HSE06. That is also its band gap.", "The transition across r²SCAN+rVV10's least direct gap, at Γ, is forbidden or nearly so: its Kane energy 2|p|²/m is under 0.01 eV. The first transition at that point whose mean Kane energy is 1 eV or more lies 0.43 eV higher.", "Direct absorption that is under 1 per μm, but can still matter in a thick piece, begins at the least direct gap of 2.99 eV.", "The polarisations' onsets lie close together: their spread, from where one reaches 1 per μm to where all do, is 0.03 eV.", "Up to 10 eV, the mean ε₂, smoothed by 0.1 eV, has peaks of 5.3 at 4.4 eV and 9.1 at 7.5 eV.", "Sunlight (AM1.5G) offers 1.9 mA/cm² above the band gap of 2.99 eV, of which a film 500 nm thick on a mirror, with no reflection at its front, absorbs 0.7. With only the radiative loss of a perfect absorber with that gap, a film's efficiency would be 1.8%."]}, "run_times": {"this_property": ["Our DFT code, HSE06 single point with band energies (8 atoms, 48 k-points, bands at 5 k-points): 2.1 min on 16 vCPUs (Intel Xeon).", "Our DFT code, r²SCAN+rVV10 single point with independent-particle optics (8 atoms, 72 k-points, 36-point k-mesh for the optics, 86 bands, k·p interpolation between the k-points): 55 s on 4 vCPUs (Intel Xeon).", "Our DFT code, r²SCAN+rVV10 single point with independent-particle optics (8 atoms, 72 k-points, 1 k-point for the optics, 26 empty bands): 28 s on 4 vCPUs (Intel Xeon).", "Together these used 39 vCPU-minutes."]}}